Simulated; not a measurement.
{"formula": "BaLaAuS3", "space_group": "Pnma", "property": "relaxed structure and formation energy", "method": {"name": "r²SCAN+rVV10", "program": "dft"}, "notes": ["A learned potential took the relaxation's first steps, and DFT finished it. No distortion of lower symmetry was looked for, except any that an order of spins or orbitals brings, so the crystal may be unstable against one.", "The values with spin–orbit coupling rest on a further run, with no atom moved. All the others leave it out.", "The hull is built from a list of measured and predicted phases of these elements, in the same method. Most of those were relaxed by a learned potential and then loosely by DFT, which in a few left the potential's cell as it was.", "In our tests the cohesive energies of 22 transition metals missed by 0.4 eV per atom on average, and a compound carries its elements' errors in proportion.", "A label such as S1 counts that element's sites, in the structure's order.", "The formation energy is relative to bcc Ba, double hcp La, fcc Au and orthorhombic S₈.", "Our list of phases has no other structure of this formula, so none was compared.", "The gap in r²SCAN+rVV10 is typically 20 to 30% too narrow, by our tests."], "values": {"formation_energy_eV_per_atom": -1.891, "energy_above_hull_meV_per_atom": 27, "cohesive_energy_eV_per_atom": 5.14, "band_gap_eV": 2.03, "gap_is_direct": true, "least_direct_gap_eV": 2.03, "density_g_per_cm3": 6.16, "volume_Å3_per_atom": 25.58, "magnetic_order": "none", "formation_energy_with_spin_orbit_eV_per_atom": -1.89, "band_gap_with_spin_orbit_eV": 2.01, "least_direct_gap_with_spin_orbit_eV": 2.01, "dimensions_of_bonding": 3, "is_polar": false, "nearest_neighbours_Å": {"Au–S": 2.49, "La–S": 2.88, "Ba–S": 3.12}, "neighbours": {"Ba": "8 S at 3.12 to 3.77 Å and 2 Au at 3.66 Å", "La": "6 S (2 at 2.88, 2 at 2.92 and 2 at 2.93 Å) and 4 Au (2 at 3.42 and 2 at 3.44 Å) [LaS₆ octahedron]", "Au": "4 S (2 at 2.49 and 2 at 2.61 Å) and 4 La (2 at 3.42 and 2 at 3.44 Å) [AuS₄ tetrahedron]", "S1": "1 Au at 2.49 Å, 2 La at 2.92 Å and 3 Ba (2 at 3.29 and 1 at 3.77 Å)", "S2": "2 Au at 2.61 Å (108° apart), 2 La at 2.88 Å and 2 Ba at 3.12 Å", "S3": "1 Au at 2.49 Å, 2 La at 2.93 Å and 3 Ba (2 at 3.29 and 1 at 3.49 Å)"}, "lowest_mixture_of_other_formulas": [{"formula": "BaLa2S4", "space_group": "Pnma", "share_of_atoms": 0.583, "formation_energy_eV_per_atom": -2.527, "structure_is_by_analogy": true}, {"formula": "BaAu2S2", "space_group": "I4_1/amd", "share_of_atoms": 0.417, "formation_energy_eV_per_atom": -1.066}], "energy_above_that_mixture_meV_per_atom": 27}, "structure": {"cell": {"a": 10.695, "b": 4.205, "c": 13.652}, "sites": [["Ba", "4c", 0.2409, 0.25, 0.003], ["La", "4c", 0.4952, 0.25, 0.7537], ["Au", "4c", 0.2544, 0.25, 0.284], ["S", "4c", 0.0679, 0.25, 0.393], ["S", "4c", 0.247, 0.25, 0.6713], ["S", "4c", 0.4457, 0.25, 0.3885]], "relaxed_in": "r²SCAN+rVV10", "before_relaxation": {"source": "a calculated one from the Open Quantum Materials Database", "space_group": "Pnma", "cell": {"a": 10.837, "b": 4.225, "c": 13.808}, "sites": [["Ba", "4c", 0.226, 0.25, 0.0015], ["La", "4c", 0.4849, 0.25, 0.7588], ["Au", "4c", 0.2636, 0.25, 0.2805], ["S", "4c", 0.0827, 0.25, 0.3935], ["S", "4c", 0.2391, 0.25, 0.6703], ["S", "4c", 0.4568, 0.25, 0.3823]]}}, "notes_on_the_results": {"notes": ["Through its 8 S, Ba shares faces with 2 Ba, edges with 4 Ba, 6 La and 3 Au, and corners with 4 La and 4 Au. Through its 6 S, La shares edges with 6 Ba, 2 La and 4 Au, and corners with 4 Ba and 2 La (La–S–La 136°). Through its 4 S, Au shares edges with 3 Ba and 4 La, and corners with 4 Ba and 2 Au (Au–S–Au 108°).", "No moments survive from a start with parallel spins.", "The band gap is direct, at Γ."], "on_the_method": {"known_error": "On compounds with a large volume per atom in our tests, it missed measured formation enthalpies by 0.06 eV per atom and volumes by 1.7% on average. Its competing phases and elements may have used any of our builds. Put on one zero, their energies agreed within 0.13 meV per atom in nine of ten, but about one magnetic run in fifty ended in another state."}}, "run_times": {"relaxation_and_ground_state": ["The learned potential PET-MAD, first guess at the structure, which DFT may not use (24 atoms): 14 s on 4 vCPUs (AMD EPYC).", "r²SCAN+rVV10 single point, 2 runs (24 atoms): 15 s (20 k-points, spin-polarised) and 15 s (72 k-points) on 16 vCPUs (AMD EPYC).", "r²SCAN+rVV10 single point (24 atoms, 12 k-points): 25 s on 4 vCPUs (AMD EPYC).", "r²SCAN+rVV10 relaxation (24 atoms, 20 k-points, 6 steps): 19 s on 16 vCPUs (AMD EPYC).", "r²SCAN+rVV10 single point with band energies (24 atoms, 20 k-points, bands at 45 k-points): 14 s on 16 vCPUs (AMD EPYC).", "r²SCAN+rVV10 single point with band energies (24 atoms, 20 k-points, bands at 4 k-points): 33 s on 4 vCPUs (AMD EPYC).", "r²SCAN+rVV10+SOC single point with band energies (24 atoms, 12 k-points, bands at 11 k-points): 21 s on 16 vCPUs (AMD EPYC).", "Together these used 27 vCPU-minutes."]}}